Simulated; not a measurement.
{"formula": "Ir5Sn6Bi", "space_group": "I4mm", "property": "optical response and colour of a metal", "method": {"name": "r²SCAN", "program": "dft", "known_error": "In our tests on 21 metals, its reflectance near 633 nm missed the measured one by 4 percentage points in the median, but by 19 to 28 in copper, TiN and AuAl₂, and in an earlier test by 38 in VN."}, "notes": ["The spectrum is that of independent particles, without local fields or spin–orbit coupling. The free electrons' damping isn't calculated, but taken as 0.1 eV. The transitions between bands are smeared by 0.1 eV, and their lifetimes, which would smooth peaks and dips, are left out.", "A reflectance is a flat surface's at normal incidence, and the colour is that of its mirror reflection in daylight. They and ε are means over polarisations. The film is free-standing and has that mean ε, and the sunlight is AM1.5G. The sphere is far smaller than the wavelength, and a value for a range is a mean over photon energy. The dip is the lowest clear local minimum from 390 to 750 nm, and its place is only rough.", "The lowest plasmon is taken as the first energy at which ε₁ rises through zero with an ε₂ under 2, or under 5 if that zero is sharp. The strongest peak of energy loss can lie far higher. Over 8 eV ε₁ often grazes zero, so the plasmon can be many eV wide, and another zero could have counted. Its energy hasn't been tested against measurement."], "values": {"unscreened_plasma_energy_of_free_electrons_eV": 1.62, "least_unscreened_plasma_energy_over_polarisations_eV": 1.48, "polarisation_of_plasmon_and_onset": "across c", "lowest_plasmon_eV": 17.42, "interband_onset_eV": null, "reflectance_percent": {"450 nm": 49, "550 nm": 49, "633 nm": 51, "650 nm": 50}, "permittivity_at_633_nm": {"ε1": 11, "ε2": 23}, "dip_in_reflectance": {"wavelength_nm": 510, "reflectance_percent": 46}, "interband_ε2": {"0.5 eV": 21, "0.75 eV": 21, "1 eV": 18, "1.25 eV": 26, "1.5 eV": 30, "2 eV": 24, "3 eV": 18, "5 eV": 14}, "colour_CIELAB": {"L*": 76, "a*": 3, "b*": 1, "C*": 3}, "sunlight_absorbed_by_an_opaque_piece_percent": 48, "daylight_through_a_10_nm_film_percent": 22, "width_of_hyperbolic_range_eV": 0.0, "absorption_of_a_small_sphere_in_water_um2_per_um3": {"400 to 700 nm": 10, "700 to 1350 nm": 3.0}, "mean_interband_ε2_from_800_to_2500_nm": 24}, "structure": {"cell": {"a": 8.615, "c": 6.569}, "sites": [["Ir", "2a", 0, 0, 0], ["Ir", "8d", 0.248, 0, 0.3143], ["Sn", "4b", 0, 0.5, 0.0739], ["Sn", "8c", 0.2154, 0.2154, 0.9893], ["Bi", "2a", 0, 0, 0.5916]], "relaxed_in": "r²SCAN", "starting_structure": "a calculated one, made by putting other elements into a structure from the Materials Project or the Crystallography Open Database and relaxing it with the learned potential PET-OMat"}, "ground_state": {"method": "r²SCAN", "program": "dft", "energy_above_hull_meV_per_atom": 32, "magnetic_order": "none"}, "notes_on_the_results": {"notes": ["The free electrons' plasma energy is 1.62 eV (1.7 across c and 1.5 along c). The plasmon is given for light polarised across c, where the crystal conducts best. That polarisation's ε₁ first rises through zero at 0.24 eV, but with an ε₂ of 27 that is too damped to count as a plasmon. The lowest zero that is sharp, or has little loss, is the plasmon at 17.42 eV.", "Up to 8 eV, the mean ε₂ of the transitions between bands has local peaks of 25 at 0.6 eV, 32 at 1.4 eV and 21 at 2.8 eV. For light polarised across c, the ε₂ of the transitions between bands is already over 1 at 0.3 eV, the lowest energy that is looked at, so no onset is given. A clear window, in which it stays under 1 just above the plasmon, is looked for only where the plasmon lies under 5 eV.", "At 633 nm, depending on the polarisation, it reflects 49% across c and 54% along c, a contrast of 5 points.", "The absorption of a small sphere of it in water has no strong, clear peak between 0.5 and 5 eV, but rises to 36 μm² per μm³ by 5 eV. The sphere's plasmon needs ε₁ near −3.5 and a small ε₂.", "From 4.98 eV to 5.27 eV, ε₁ is negative for one polarisation and positive for another. But to count as hyperbolic it has to be larger in size than ε₂ in both, and no such range is 0.05 eV wide. Within that stretch it comes nearest at 5.04 eV, where ε is 0.64 + 13i across c and −1.3 + 16i along c."]}, "run_times": {"this_property": ["r²SCAN single point with independent-particle optics (12 atoms, 256 k-points, 128-point k-mesh for the optics, 188 bands, k·p interpolation between the k-points): 2.1 min on 4 vCPUs (AMD EPYC)."]}}